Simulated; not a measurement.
{"film": "silicon-rich hydrogenated amorphous silicon nitride (SiN:H) with 13% H", "gas": "Ar", "method": "Plane-wave PAW DFT in VASP 6.6.1, at Γ, in fixed periodic cells with one neutral molecule or atom of the gas. The learned potential PET-MAD-S 1.6, with D3, proposed the sites and paths, and chose the optimiser's steps. Any structure here was then relaxed on r²SCAN+rVV10's own forces, with a cutoff of 400 eV and VASP's standard PAW datasets for most non-metals. Those settings also gave the vibrations, and leave multiple bonds such as N₂'s about 1% too long. Energies are single points at those structures, with more accurate datasets and a cutoff of 600 eV, in r²SCAN+rVV10, rev-vdW-DF2, PBE0-D3(BJ) and r²SCAN. The last lacks long-range dispersion, and any of them may prefer another site or path than the first's. Spin is assumed to be absent. Energies have no zero-point or thermal term, unless they say so.", "cells": "The film is modelled by 5 periodic cells, with no surface, which were chosen from 12 for a low energy and a wide gap. Each was built from chosen groups, with no dangling bond, by Wooten, Winer and Weaire's bond switching on our own rough springs, at a chosen 2.6 g/cm³, so its chemistry is assumed, and a deposited film has more defects. The learned potential PET-MAD-S 1.6 then relaxed each, with or without a brief anneal, and kept whichever of 50 or more local disturbances lowered it, and r²SCAN+rVV10 relaxed it to zero stress. This case tried 5 of them, with their atoms relaxed again in VASP.", "check_against_measurements": "This case has no verdict of its own. r²SCAN+rVV10's medians, with zero-point energy, were compared with measurements by marks that were set beforehand. Plain, melt-quenched amorphous SiO₂ passes, against silica glass. For He, Ne, H₂, O₂, Ar and N₂ the barriers to diffusion are off by 0.11 eV (14%) on average, and the permeabilities, at 200 to 1,000 °C, by a factor of 5. With Kr too, the permeabilities' activation energies are off by 0.16 eV (19%). Ar's barriers are too high, and O₂'s and N₂'s too low. SiO₂ of ordinary density that was built by bond switching is too open: its permeabilities are about 30 times too high, and their activation energies just miss their mark of 25%. A looser set of four barriers to diffusion, whose real films may differ from these cells, is off by 44%, and misses its mark of 35%. He's in amorphous ZrSiO₄ is within 1%, and water's is too low by under 10% in SiO₂ and by about a quarter in porous SiCOH, but H₂'s in hydrogenated carbon is six times too high. Against membranes that probably have pores or defects, with no mark, the activation energies of He and H₂ in SiC:H are six to eight times too high, and in the most methylated SiCOH, He's is about 20% too high and CO₂'s a third of the measured one. So a deposited film may pass a gas far more easily than these cells do.", "known_errors": "These are of the barrier to permeation in r²SCAN+rVV10, with percentages of the values' mean size. A case's cells scatter by 0.42 eV (37%) on average, as a standard deviation, so a median of five is itself rough. In cells of 22 films, nearly all of light elements, eight k-points or single points in a second code (our DFT code) each moved it by under 0.01 eV (under 1%) on average. Relaxing at the final settings moved it by 0.02 eV (1%), mostly through one cell that fell by a fifth. In the learned potential, eight copies of the cell with one molecule lowered it by 0.04 eV (3%) on average, and by up to 0.12 eV, in the 20 that converged. A harder search from another seed gave the same value, to 0.03 eV, in 24 of 28 cells, a lower one in two, a higher one in one, and no path in one. ", "film_alone": {"atoms_in_a_cell": {"Si": 52, "N": 56, "H": 16}, "density_g_per_cm3": 2.62, "median_gap_at_Γ_eV": {"r²SCAN+rVV10": 2.65, "rev-vdW-DF2": 2.35, "PBE0-D3(BJ)": 4.08, "r²SCAN": 2.67}}, "definitions": "A cell's path is the lowest that was found on which the gas can go on without end, in any one direction, through the periodic film. A window is a narrow place between two voids, and a top is a maximum of the energy along a path. The barrier to permeation is the highest top's energy minus the free gas's, and is negative where the whole path lies below that. The barrier to diffusion is that top's energy minus the cell's lowest site's, for a gas that has come to equilibrium among the sites. The gas has to stay whole, with no new covalent bond, though it may bind to a metal's ion, and H₂O, NH₃, HF and H₂ to any cation. Nothing here includes pinholes, cracks, grain boundaries, pores wider than a cell or transport after a reaction, any of which can carry far more in a real film. The potential searched the windows, dropping any hop in which the gas reacts, and it alone shows that a path joins up. DFT converged those of its tops that could be the highest, and their rivals, and then relaxed to both sides of the highest. A ring is a loop of the film's bonds at that top. The gas is followed in straight lines from the top to the minima on both sides, and may cross the smallest ring well before or after the top, which counts only if that ring is still whole. A larger ring is also named if one was found around the gas at the top. A top's lowest vibration is taken for the one along the path, and is left out. The gas's vibrations are harmonic, with the film held. One whose force constant is negative or under 0.05 eV/Å² is listed as soft, and is raised to that wherever it's used. The film's strain energy is that of its atoms as they stand, with the gas taken away, minus the relaxed film's. Two of the film's atoms count as bonded up to 0.33 Å beyond their covalent radii's sum, but not a metal to a metal, Si or Ge, nor two cations that only share an edge. A bond is listed as broken or made only if their distance also changes by more than 0.5 Å.", "cells_with_a_value": 5, "median_barrier_to_permeation_eV": {"r²SCAN+rVV10": 5.41, "rev-vdW-DF2": 5.31, "PBE0-D3(BJ)": 5.18, "r²SCAN": 5.67}, "methods_with_dispersion_agree_on_that": {"on_the_sign": true, "spread_eV": 0.23, "as_a_percent_of_r²SCAN+rVV10's": 4}, "median_barrier_to_diffusion_eV": {"r²SCAN+rVV10": 5.09, "rev-vdW-DF2": 4.9, "PBE0-D3(BJ)": 4.92, "r²SCAN": 5.11}, "r²SCAN+rVV10's_medians_with_the_gas's_zero-point_energy_eV": {"permeation": 5.45, "diffusion": 5.11}, "rough_permeability": {"about": "By transition-state theory at each cell's highest top alone: (kT/h) × (q_top/q_gas) × exp(−E/kT) × L²/(3V) ÷ RT. E is the barrier to permeation with no zero-point energy, L the path's repeat and V the cell's volume. q_top is the partition function of the gas's vibrations there, less the lowest, and q_gas the free ideal gas's in a unit volume, both from the bottoms of their wells. Every method takes r²SCAN+rVV10's vibrations. For a dilute gas, the flux through a film is this times the difference in pressure, divided by the thickness. It leaves out other paths and tops, tunnelling, the film's own motion and any change in the film on heating. It's therefore uncertain by a power of ten at best, and by many where the barrier is high, the film is cold or the cells differ.", "median_log10_of_mol_per_m_s_Pa": {"25 °C": {"r²SCAN+rVV10": -106.1, "rev-vdW-DF2": -104.5, "PBE0-D3(BJ)": -102.2, "r²SCAN": -110.6}, "200 °C": {"r²SCAN+rVV10": -72.2, "rev-vdW-DF2": -71.1, "PBE0-D3(BJ)": -69.7, "r²SCAN": -75.0}, "400 °C": {"r²SCAN+rVV10": -55.0, "rev-vdW-DF2": -54.2, "PBE0-D3(BJ)": -53.2, "r²SCAN": -57.0}}, "r²SCAN+rVV10's_in_each_cell": {"25 °C": [-140.2, -112.5, -98.6, -106.1, -71.0], "200 °C": [-93.6, -76.2, -67.4, -72.2, -50.0], "400 °C": [-70.0, -57.9, -51.6, -55.0, -39.4]}}, "by_cell": {"cell 1": {"search": "The potential tried 71 windows and relaxed 27 hops among 31 sites, in 14,322 force calls. The path repeats after 15.8 Å. DFT was run at 1 of its 7 tops, and at 0 of rival paths.", "highest_top": {"energy_above_the_free_gas_eV": {"r²SCAN+rVV10": 7.44, "rev-vdW-DF2": 7.28, "PBE0-D3(BJ)": 7.24, "r²SCAN": 7.69}, "r²SCAN+rVV10": {"it_is": "a converged saddle", "zero-point_energy_above_the_free_gas's_eV": 0.03, "gas's_wavenumbers_per_cm": [210, 340], "nearest_contacts_Å": "Ar···Si 2.35, Ar···Si 2.47, Ar···N 2.58, Ar···Si 2.72, Ar···N 2.74, Ar···N 2.76", "gas's_Bader_charge": -0.08, "from_its_centre_to_the_untouched_film's_nearest_atom_Å": 1.04, "film's_largest_move_Å": "H 1.99", "film's_strain_energy_eV": 5.18, "part_of_that_which_stays_once_the_film_is_relaxed_without_the_gas_eV": 1.73, "film's_bonds_changed": {"broken": {"Si–Si": 1, "Si–N": 1}, "made": {"Si–N": 2}}, "film's_atoms_within_4_Å_of_that_centre": "Si -0.24 -2.29 0.48; Si -0.13 2.47 0.03; N 0.31 1.98 1.62; Si 1.08 1.72 -1.81; N 1.04 0.10 -2.53; N -1.68 -2.12 -0.51; N 1.14 -2.43 -0.70; N -2.56 -0.18 1.27; Si -0.85 -1.76 2.48; Si 1.35 -1.73 -2.30; Si -0.44 1.29 3.00; N -1.78 2.80 -0.09; Si -3.13 -1.29 0.17; N -0.46 -0.38 3.41; H 2.90 0.48 1.93; Si -1.59 -2.27 -2.24; N 2.70 2.00 -1.34; N -0.05 -2.38 -3.05; H 0.64 2.58 -2.92"}}, "barrier_to_diffusion_eV": {"r²SCAN+rVV10": 7.64, "rev-vdW-DF2": 7.42, "PBE0-D3(BJ)": 7.43, "r²SCAN": 7.62}, "the_step_across_that_top_in_r²SCAN+rVV10": {"gas's_move_Å": 4.5, "film's_largest_move_Å": 1.1, "smallest_ring_found_that_the_gas_passes_through": "Si₆N₄", "top_above_the_minima_on_its_two_sides,_at_the_relaxations'_settings_eV": [1.21, 4.77]}}, "cell 2": {"search": "The potential tried 71 windows and relaxed 86 hops among 59 sites, in 41,494 force calls. The path repeats after 11.2 Å. DFT was run at 2 of its 7 tops, and at 0 of rival paths.", "highest_top": {"energy_above_the_free_gas_eV": {"r²SCAN+rVV10": 5.78, "rev-vdW-DF2": 5.66, "PBE0-D3(BJ)": 5.53, "r²SCAN": 6.04}, "r²SCAN+rVV10": {"it_is": "a converged saddle", "zero-point_energy_above_the_free_gas's_eV": 0.04, "gas's_wavenumbers_per_cm": [230, 350], "nearest_contacts_Å": "Ar···N 2.52, Ar···N 2.53, Ar···Si 2.58, Ar···Si 2.71, Ar···N 2.72, Ar···Si 2.73", "gas's_Bader_charge": -0.07, "from_its_centre_to_the_untouched_film's_nearest_atom_Å": 0.92, "film's_largest_move_Å": "N 1.61", "film's_strain_energy_eV": 3.36, "part_of_that_which_stays_once_the_film_is_relaxed_without_the_gas_eV": 1.57, "film's_bonds_changed": {"broken": {"Si–N": 1}, "made": {"Si–N": 2}}, "film's_atoms_within_4_Å_of_that_centre": "N 1.23 -1.21 -1.83; N -1.40 1.33 1.64; Si -0.99 -0.20 2.38; Si 2.09 0.23 -1.71; N -1.20 -1.76 1.70; Si -0.37 -1.42 -2.31; N 0.82 2.72 0.00; N -1.73 -1.92 -1.26; Si 2.29 1.79 0.03; H 0.56 2.76 -0.99; H 2.30 1.29 1.39; Si -2.24 -1.93 0.38; Si -0.55 2.75 1.02; N 0.59 -0.30 3.00; N -0.87 0.10 -3.10; N -3.25 -0.47 0.40; Si -3.07 0.87 1.42; N 1.55 1.44 -2.89; Si 1.88 -1.45 2.82; N 3.21 -0.84 1.83; N -1.82 3.41 0.12; N 1.18 -2.91 2.28"}}, "barrier_to_diffusion_eV": {"r²SCAN+rVV10": 5.65, "rev-vdW-DF2": 5.45, "PBE0-D3(BJ)": 5.42, "r²SCAN": 5.63}, "the_step_across_that_top_in_r²SCAN+rVV10": {"gas's_move_Å": 4.4, "film's_largest_move_Å": 1.2, "smallest_ring_found_that_the_gas_passes_through": "Si₆N₅", "top_above_the_minima_on_its_two_sides,_at_the_relaxations'_settings_eV": [0.48, 2.82]}}, "cell 3": {"search": "The potential tried 73 windows and relaxed 20 hops among 27 sites, in 14,681 force calls. The path repeats after 16.2 Å. DFT was run at 1 of its 8 tops, and at 0 of rival paths.", "highest_top": {"energy_above_the_free_gas_eV": {"r²SCAN+rVV10": 4.96, "rev-vdW-DF2": 4.74, "PBE0-D3(BJ)": 4.8, "r²SCAN": 5.26}, "r²SCAN+rVV10": {"it_is": "a converged saddle", "zero-point_energy_above_the_free_gas's_eV": 0.04, "gas's_wavenumbers_per_cm": [280, 390], "nearest_contacts_Å": "Ar···N 2.42, Ar···Si 2.51, Ar···Si 2.54, Ar···Si 2.55, Ar···N 2.56, Ar···N 2.66", "gas's_Bader_charge": -0.11, "from_its_centre_to_the_untouched_film's_nearest_atom_Å": 1.83, "film's_largest_move_Å": "N 0.62", "film's_strain_energy_eV": 1.42, "film's_bonds_changed": "none", "film's_atoms_within_4_Å_of_that_centre": "N -1.52 -0.82 -1.70; Si 0.81 2.16 0.97; Si 2.43 0.43 0.62; Si -2.51 -0.27 -0.34; N 1.80 -0.88 1.60; N -2.23 1.45 -0.11; H -2.33 -1.02 0.91; Si -0.58 -2.28 -1.39; N -0.40 -2.72 0.28; Si -0.95 2.51 -0.68; N 0.37 1.31 2.51; Si 1.21 -2.39 1.03; N 2.90 -0.34 -0.90; N 0.89 -1.98 -2.28; N -0.87 2.04 -2.36; Si -1.42 0.43 -2.91; Si 1.19 -0.15 3.06; Si 2.50 -1.90 -1.61; N 2.29 -2.98 -0.25; H -2.01 0.13 3.42"}}, "barrier_to_diffusion_eV": {"r²SCAN+rVV10": 5.05, "rev-vdW-DF2": 4.8, "PBE0-D3(BJ)": 4.89, "r²SCAN": 5.11}, "the_step_across_that_top_in_r²SCAN+rVV10": {"gas's_move_Å": 5.7, "film's_largest_move_Å": 1.4, "smallest_ring_found_that_the_gas_passes_through": "Si₆N₄", "top_above_the_minima_on_its_two_sides,_at_the_relaxations'_settings_eV": [1.99, 2.66]}}, "cell 4": {"search": "The potential tried 74 windows and relaxed 41 hops among 35 sites, in 23,030 force calls. The path repeats after 15.7 Å. DFT was run at 3 of its 7 tops, and at 4 of rival paths.", "highest_top": {"energy_above_the_free_gas_eV": {"r²SCAN+rVV10": 5.41, "rev-vdW-DF2": 5.31, "PBE0-D3(BJ)": 5.18, "r²SCAN": 5.67}, "r²SCAN+rVV10": {"it_is": "a converged saddle", "zero-point_energy_above_the_free_gas's_eV": 0.04, "gas's_wavenumbers_per_cm": [290, 380], "nearest_contacts_Å": "Ar···H 2.13, Ar···Si 2.41, Ar···N 2.41, Ar···N 2.49, Ar···H 2.52, Ar···Si 2.55", "gas's_Bader_charge": -0.1, "from_its_centre_to_the_untouched_film's_nearest_atom_Å": 1.06, "film's_largest_move_Å": "H 1.08", "film's_strain_energy_eV": 1.82, "film's_bonds_changed": "none", "film's_atoms_within_4_Å_of_that_centre": "H -0.22 -1.85 -1.03; Si -0.29 -2.36 0.38; N 0.74 2.20 -0.65; N -0.14 -1.51 1.97; H -1.08 0.38 2.24; Si -0.72 1.84 -1.61; N 1.78 0.75 1.79; Si 0.86 2.25 1.12; H 2.00 -0.25 -1.74; Si -2.58 0.31 -1.20; N -0.26 0.70 -2.81; Si 1.38 -0.82 2.54; N -0.86 2.75 1.48; Si -2.01 1.49 2.08; Si 1.37 0.23 -2.99; Si -2.22 -2.01 -1.37; N -1.82 -3.04 0.00; N 0.98 -3.44 0.22; Si 2.06 2.57 -1.71; N -1.48 -2.16 -2.99; Si -3.78 1.06 0.64; Si 3.54 0.65 1.73; N 2.36 -2.25 2.31"}}, "barrier_to_diffusion_eV": {"r²SCAN+rVV10": 5.09, "rev-vdW-DF2": 4.9, "PBE0-D3(BJ)": 4.92, "r²SCAN": 5.09}, "the_step_across_that_top_in_r²SCAN+rVV10": {"gas's_move_Å": 3.1, "film's_largest_move_Å": 0.9, "smallest_ring_found_that_the_gas_passes_through": "Si₆N₄", "top_above_the_minima_on_its_two_sides,_at_the_relaxations'_settings_eV": [0.6, 2.22]}}, "cell 5": {"search": "The potential tried 71 windows and relaxed 22 hops among 28 sites, in 13,175 force calls. The path repeats after 11.2 Å. DFT was run at 2 of its 4 tops, and at 0 of rival paths.", "highest_top": {"energy_above_the_free_gas_eV": {"r²SCAN+rVV10": 3.33, "rev-vdW-DF2": 3.34, "PBE0-D3(BJ)": 3.14, "r²SCAN": 3.59}, "r²SCAN+rVV10": {"it_is": "a converged saddle", "zero-point_energy_above_the_free_gas's_eV": 0.03, "gas's_wavenumbers_per_cm": [170, 310], "nearest_contacts_Å": "Ar···H 2.13, Ar···H 2.31, Ar···Si 2.58, Ar···Si 2.62, Ar···N 2.64, Ar···H 2.77", "gas's_Bader_charge": -0.06, "from_its_centre_to_the_untouched_film's_nearest_atom_Å": 1.39, "film's_largest_move_Å": "H 1.43", "film's_strain_energy_eV": 1.34, "film's_bonds_changed": "none", "film's_atoms_within_4_Å_of_that_centre": "H -1.02 -0.33 -1.85; H 1.04 -0.95 1.83; Si 2.14 -1.17 0.84; Si -1.67 2.01 -0.24; N -2.59 0.45 0.25; H -2.68 0.10 -0.71; N -0.03 2.79 -0.05; N 1.54 -2.36 -0.39; H -1.61 1.71 -1.68; Si 2.97 0.84 -0.46; Si -1.34 -1.58 -2.49; Si 1.50 2.73 -1.02; H -0.74 0.66 3.16; Si 0.13 -3.39 -0.29; N -1.34 -2.96 -1.37; N -1.25 -1.92 2.86; Si -3.52 -0.71 1.23; N 3.12 0.52 -2.25; Si -0.26 -3.20 2.22; Si -1.65 -0.44 3.58"}}, "barrier_to_diffusion_eV": {"r²SCAN+rVV10": 3.36, "rev-vdW-DF2": 3.3, "PBE0-D3(BJ)": 3.16, "r²SCAN": 3.34}, "the_step_across_that_top_in_r²SCAN+rVV10": {"gas's_move_Å": 4.3, "film's_largest_move_Å": 0.6, "smallest_ring_found_that_the_gas_passes_through": "Si₈N₅", "top_above_the_minima_on_its_two_sides,_at_the_relaxations'_settings_eV": [1.43, 2.25]}}}, "run_times": ["r²SCAN+rVV10 relaxation and vibrations of the free gas, in VASP (1 atoms): 98 s on 16 vCPUs (Intel Xeon).", "single points in r²SCAN+rVV10, then rev-vdW-DF2, then r²SCAN, then PBE0-D3(BJ), in VASP, 16 runs (1 to 125 atoms): 177 to 1,856 s each on 16 vCPUs (AMD EPYC, Intel Xeon).", "r²SCAN+rVV10 relaxation of the film alone, in VASP, 10 runs (124 atoms): 188 to 804 s each on 16 vCPUs (AMD EPYC, Intel Xeon).", "the search for sites and paths with the learned potential PET-MAD-S 1.6, 5 runs (125 atoms): 1,774 to 6,944 s each on 16 vCPUs (AMD EPYC, Intel Xeon).", "r²SCAN+rVV10 relaxation of the gas at a site, in VASP, 12 runs (125 atoms): 109 to 846 s each on 16 vCPUs (AMD EPYC, Intel Xeon).", "r²SCAN+rVV10 search for the saddle at a top, in VASP, 13 runs (125 atoms): 324 to 3,187 s each on 16 vCPUs (AMD EPYC, Intel Xeon).", "r²SCAN+rVV10 relaxations from both sides of the highest top, in VASP, 5 runs (125 atoms): 1,061 to 3,969 s each on 16 vCPUs (AMD EPYC, Intel Xeon).", "single points in r²SCAN+rVV10, in VASP, 10 runs (124 atoms): 175 to 850 s each on 16 vCPUs (AMD EPYC, Intel Xeon).", "r²SCAN+rVV10 vibrations of the gas in the held film, in VASP, 10 runs (125 atoms): 349 to 815 s each on 16 vCPUs (AMD EPYC, Intel Xeon)."]}